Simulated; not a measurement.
{"formula": "LaBiO2Te", "space_group": "I4mm", "property": "elastic stiffness", "method": {"name": "r²SCAN, from the stresses under strains of about 1% with the atoms relaxed, at 0 K", "program": "dft", "known_error": "In our tests of r²SCAN on semiconductors and insulators without moments, the bulk modulus was typically 6% from the measured one (167 crystals), and the shear modulus 4%, mostly too high (57)."}, "notes": ["The constants are the independent ones, in Voigt's notation, with x along a and y in the plane of a and b.", "The first three moduli are a polycrystal's, as Hill's means of Reuss's and Voigt's bounds, and they give the sound speeds and the Debye temperature. The hydrostatic bulk modulus is a single crystal's, in the limit of zero pressure. The minimum conductivity is Cahill's estimate of what vibrations alone would carry in the same solid fully disordered, at high temperature, and isn't the crystal's.", "An elastically stable crystal can still have unstable vibrations.", "The values leave out spin–orbit coupling.", "The remaining notes are on the crystal's structure and ground state.", "Without spin–orbit coupling, the gap in r²SCAN of a compound of Pb, Bi or Po can be far wider than the real one, as it is in PbTe and Bi₂Te₃.", "With spin–orbit coupling a gap in r²SCAN is usually too narrow, so it needn't be nearer the real one than the gap without."], "caution": "Some of these results are doubtful; see the notes after them.", "values": {"bulk_modulus_GPa": 71.3, "shear_modulus_GPa": 17.3, "young_modulus_GPa": 48.0, "poisson_ratio": 0.39, "elastically_stable": true, "elastic_constants_GPa": {"C11": 151, "C12": 45.7, "C13": 41.3, "C33": 97.9, "C44": 2.3, "C66": 50.9}, "density_g_per_cm3": 7.9, "hydrostatic_bulk_modulus_GPa": 69.7, "bulk_modulus_bounds_GPa": [69.7, 72.9], "shear_modulus_bounds_GPa": [5.4, 29.2], "universal_anisotropy_index": 22, "bulk_over_shear_modulus": 4.13, "young_moduli_along_x_y_z_GPa": [127, 127, 80.5], "linear_compressibilities_along_x_y_z_per_TPa": [3.57, 3.57, 7.2], "longitudinal_sound_speed_km_per_s": 3.46, "transverse_sound_speed_km_per_s": 1.48, "mean_sound_speed_km_per_s": 1.67, "debye_temperature_K": 179, "minimum_lattice_thermal_conductivity_W_per_m_K": 0.46}, "structure": {"cell": {"a": 4.068, "c": 12.886}, "sites": [["La", "2a", 0, 0, 0], ["Bi", "2a", 0, 0, 0.3128], ["O", "4b", 0, 0.5, 0.4005], ["Te", "2a", 0, 0, 0.6516]], "relaxed_in": "r²SCAN", "starting_structure": "a calculated one from the Open Quantum Materials Database"}, "ground_state": {"method": "r²SCAN", "program": "dft", "energy_above_hull_meV_per_atom": 51, "magnetic_order": "none"}, "notes_on_the_results": {"notes": ["The crystal is so anisotropic that its polycrystal's shear modulus, and what follows from that, is only a rough guide."]}, "run_times": {"this_property": ["r²SCAN relaxation in a fixed cell for the elastic constants, 5 runs (5 atoms, 200 k-points): from 6 s (1 step) to 33 s (6 steps) on 4 vCPUs (AMD EPYC), summing to 1.8 min."]}}